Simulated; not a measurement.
{"property": "adsorption energy", "adsorbate": "SiMe2(NMe2)2", "adsorbate_name": "bis(dimethylamino)dimethylsilane", "adsorbate_formula": "C6H18N2Si", "surface": "bare Ir(111)", "series": ["Adsorption of SiMe2(NMe2)2 on the close-packed faces of bare metals, changing the metal"], "definition": "The energy of the slab with one adsorbate, less those of the relaxed clean slab and the free adsorbate, so that a negative one means binding. It has no zero-point, thermal or spin–orbit term.", "method": "Plane-wave PAW DFT, with a dipole correction and Gaussian smearing of 0.2 eV, extrapolated to none. r²SCAN+rVV10 relaxed the slabs at a cutoff of 570 eV with a shifted 2×2 mesh, and their energies are single points with a shifted 3×3 mesh. rev-vdW-DF2 and vdW-DF2 each relaxed the lowest structure and its references again, with no search of its own (so a looser form may be lower in it) and with the slab scaled to its own lattice, at 510 eV (570 for vdW-DF2). The free adsorbate is in a box, at Γ with 0.01 eV of smearing, relaxed from a conformer that the learned potential OrbMol chose. The DFT code's cutoffs are the middle of a smooth edge, and its single points have its search for lower electronic states. The slab's runs have no spin.", "slab": "The slab was cut from the bulk crystal, with 4 atomic layers. The lowest 2 are held at the bulk's places. Its cell has 64 Ir, and one adsorbate on one side, which is 0.98 per nm².", "search": "The learned potential PET-MAD with D3 and another learned potential proposed poses from 240 starts and 48 further moves. DFT took a few steps in 8 trials, and went on to relax 2. The search was for the whole molecule, and didn't look for its reactions, whose products may lie much lower. Starts were put in contact, so a barrier may lie between the gas and a structure here.", "known_errors": "Against 16 measured energies of NH₃ and small organic molecules on Cu, Ag, Au and Pt, r²SCAN+rVV10 failed our check. It missed them by 0.22 eV on average (31% of their mean), always binding too strongly, and changes between like cases by 0.22 eV (42%). The other methods' errors in the energies were 11% in rev-vdW-DF2, 34% in vdW-DF2 and 55% in RPBE (4 cases). None of those adsorbates had Si. Against the RPA on its own structures, on Cu, Ru, Mo and TiN, r²SCAN+rVV10 bound molecules more strongly by 0.42 eV on average (44%, in 38 cases), and atoms and radicals by 0.45 eV (12%, in 17). rev-vdW-DF2 did so by 21% and 13%. In 70 random cases, two searches that were at least as thorough as this one differed by over 0.05 eV in five (by up to 1.2 eV, or about 50%), and in a sixth only one of them found a minimum with the molecule whole. So a lower structure is missed in a few per cent or more. In 25 cases, 1.3 to 2 times the area moved the energy by 0.02 eV on average (1%), and 0.19 at most. On ten metallic faces two more held layers moved CO's and O's energies by 0.06 eV on average (2%), and by 0.13 at most. ", "adsorption_energy_eV": {"r²SCAN+rVV10": -2.06, "rev-vdW-DF2": -1.63}, "log10_of_the_desorption_rate_per_s": {"about": "Only an estimate, which takes the binding energy for the barrier. Its prefactor of 1e16 per second is assumed, and could be off by two or three powers of ten. Each 0.1 eV of error in the energy is about another, and r²SCAN+rVV10 mostly binds too strongly, so the true rate is probably higher, and may lie outside the range. A reaction may come first.", "150 °C": {"r²SCAN+rVV10": -9, "range_over_the_functionals": [-9, 5]}, "300 °C": {"r²SCAN+rVV10": -2, "range_over_the_functionals": [-2, 8]}}, "in_r²SCAN+rVV10": {"geometry": {"about": "A bond here is a distance within 0.4 Å of the sum of two covalent radii, or 0.3 Å with H.", "binding": "2 of its N are each bonded to 1 Ir of the surface.", "bonds_to_the_surface": {"adsorbate N (which had bonds to 2 C and 1 Si) to surface Ir": {"ang": [2.27, 2.28], "bond_index_ICOBI": [0.32, 0.31]}}, "height_of_its_lowest_N_over_the_outermost_Ir_ang": 2.41, "its_most_changed_bonds_free_and_adsorbed_ang": {"Si–N": [[1.724, 1.809], [1.724, 1.808]], "C–N": [[1.445, 1.49], [1.448, 1.491], [1.445, 1.488], [1.448, 1.489]], "Si–C": [[1.871, 1.853], [1.871, 1.878]]}, "largest_move_in_the_slab_but_for_H_ang": {"Ir": 0.15}, "shortest_distance_to_its_periodic_images_ang": 3.69}, "parts_of_the_energy_eV": {"straining_the_slab": 0.28, "straining_the_adsorbate": 0.85, "between_its_periodic_images_without_the_slab": -0.01, "joining_the_two_in_those_shapes": -3.18}, "rVV10's_term_within_the_whole_eV": -1.1, "bader_charges_e": {"net_on_the_adsorbate's_atoms": 0.27, "at_its_closest_bonds_before_and_after": {"adsorbate N (which had bonds to 2 C and 1 Si)": [-1.53, -1.38], "surface Ir": [-0.07, 0.08]}}, "dipole_of_the_free_adsorbate_debye": 0.06, "work_function_clean_and_covered_eV": [5.63, 3.33], "d_band_centre_of_the_clean_site_from_the_fermi_level_eV": {"Ir": -2.32}, "other_relaxed_structures": [{"binding": "2 of its H are each bonded to 1 Ir of the surface.", "closest_bonds": ["adsorbate H (which had bonds to 1 C) to surface Ir, 1.87 Å", "adsorbate H (which had bonds to 1 C) to surface Ir, 1.99 Å"], "energy_from_the_same_zero_eV": -1.26}], "structure": {"about": "In Å, from the slab's nearest atom, with z along the outward normal.", "cell_ang": [[10.844, 0.0, 0.0], [-5.422, 9.391, 0.0], [0.0, 0.0, 28.0]], "adsorbate": ["Si 1.20 -0.89 3.03", "C 0.68 -1.18 4.81", "H 1.46 -1.75 5.32", "H 0.61 -0.22 5.33", "H -0.26 -1.71 4.94", "C 2.81 0.01 3.14", "H 2.65 1.01 3.55", "H 3.37 0.13 2.20", "H 3.45 -0.53 3.84", "C -1.46 -0.34 2.75", "N -0.12 0.09 2.27", "C 0.04 1.49 2.75", "H -2.22 0.28 2.26", "H -1.66 -1.37 2.50", "H -1.54 -0.19 3.84", "H 0.96 1.93 2.35", "H 0.05 1.53 3.85", "H -0.80 2.09 2.38", "C 0.36 -3.48 2.76", "N 1.39 -2.52 2.27", "C 2.70 -3.07 2.75", "H -0.64 -3.14 2.49", "H 0.44 -3.61 3.84", "H 0.53 -4.45 2.27", "H 3.53 -2.48 2.37", "H 2.81 -4.09 2.37", "H 2.72 -3.09 3.85"], "nearest_atoms_of_the_slab": ["Ir 0.00 0.00 0.00", "Ir 1.37 -2.38 0.00", "Ir 2.74 -0.01 -0.15", "Ir -2.73 -0.02 -0.17", "Ir 0.00 -4.73 -0.17", "Ir 1.38 2.35 -0.16", "Ir 4.10 -2.37 -0.16", "Ir -1.36 2.35 -0.16", "Ir 2.73 -4.73 -0.16", "Ir -1.38 -2.38 -0.16", "Ir 5.43 -0.02 -0.15", "Ir 4.08 2.33 -0.15", "Ir -4.06 2.33 -0.15", "Ir 5.44 -4.71 -0.15", "Ir -2.71 -4.71 -0.15", "Ir -4.06 -2.37 -0.15"]}}, "as_the_other_functionals_relaxed_it": {"rev-vdW-DF2": {"lattice_longer_by_percent": 0.6, "bond_from_its_N_to_Ir_ang": 2.3}, "vdW-DF2": {"lattice_longer_by_percent": 4.0, "binding": "Its N is near enough to the surface's Ir for a long or partial bond.", "distance_from_its_N_to_Ir_ang": 2.77}}, "orbital_levels_from_the_vacuum_eV": {"about": "An empty level within 1.2 eV of the vacuum is left out.", "r²SCAN+rVV10": {"free_adsorbate": {"highest_filled": -4.92}}}, "runs_below": "They are those on the slab with its adsorbate, and any that ran out of memory. The references' had like inputs, and are left out with their warnings. The first steps were stopped after six on purpose, which the DFT code can call a failure.", "run_times": ["relaxations with a learned potential, and not DFT (91 atoms): 44 s on one shared H100.", "search for poses with the learned potential PET-MAD-S 1.6.0 and D3 (91 atoms): 1,203 s on 16 vCPUs (AMD EPYC).", "r²SCAN+rVV10 first steps from several poses in the DFT code, 2 runs (91 atoms): 863 to 891 s each on 8 vCPUs (AMD EPYC).", "r²SCAN+rVV10 relaxation, 2 runs (91 atoms): 1,207 to 2,280 s each on 8 vCPUs (Intel Xeon).", "r²SCAN+rVV10 single point, 2 runs (91 atoms): 507 to 724 s each on 8 vCPUs (AMD EPYC).", "rev-vdW-DF2 relaxation (91 atoms): 557 s on 8 vCPUs (Intel Xeon).", "rev-vdW-DF2 single point (91 atoms): 119 s on 8 vCPUs (AMD EPYC).", "vdW-DF2 relaxation (91 atoms): 901 s on 8 vCPUs (Intel Xeon).", "vdW-DF2 single point (91 atoms): 252 s on 8 vCPUs (Intel Xeon)."]}